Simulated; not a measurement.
{"formula": "Ca8AgSn2", "space_group": "C2/m", "property": "Bader charges", "method": {"name": "r²SCAN, with Bader's analysis of the density", "program": "our DFT code", "known_error": "In our tests on over 100 crystals, our DFT code's and VASP's mean charges of an element differed by 0.01 e in the median, and by about 0.3 e at most, in perchlorates, where our DFT code's match a calculation with all the electrons."}, "notes": ["Sites are numbered by element in the order of the structure's list, and are given only where an element's atoms differ by 0.05 e or more.", "A Bader charge is not an oxidation state: in a salt it's usually smaller, and in an alloy it also counts how the atoms share the space.", "Our own script averages the atoms' charges, and gives any maximum of the density on a bond between two like atoms of a non-metal or metalloid to those atoms.", "Electrons between the atoms, as in an electride, count as an atom's unless the density has a maximum there.", "The values leave out spin–orbit coupling."], "values": {"mean_charges_e": {"Ca": 1.16, "Ag": -3.58, "Sn": -2.84}, "charges_of_unlike_sites_e": {"Ca1": 1.03, "Ca2": 1.24, "Ca3": 1.19, "Ca4": 1.18}, "mean_basin_volumes_Å3": {"Ca": 19.8, "Ag": 71.6, "Sn": 64.1}}, "structure": {"cell": {"a": 19.207, "b": 5.295, "c": 7.413, "beta": 108.22}, "sites": [["Ca", "4i", 0.0959, 0, 0.4365], ["Ca", "4i", 0.1568, 0, 0.9493], ["Ca", "4i", 0.2955, 0, 0.707], ["Ca", "4i", 0.4738, 0, 0.2102], ["Ag", "2a", 0, 0, 0], ["Sn", "4i", 0.3141, 0, 0.2936]], "relaxed_in": "r²SCAN", "starting_structure": "a calculated one from the Alexandria database"}, "ground_state": {"method": "r²SCAN", "program": "our DFT code", "energy_above_hull_meV_per_atom": 51, "magnetic_order": "none"}, "run_times": {"this_property": ["Our DFT code, r²SCAN single point with Bader charges (11 atoms, 240 k-points): 12 s on 16 vCPUs (AMD EPYC)."]}}